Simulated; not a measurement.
{"material": "amorphous SiO₂/largely crystalline HfO₂ with an oxide layer of 75% Sr and 25% Ho", "family": "dipole layers between amorphous silica and largely crystalline hafnia", "design": {"dopant": "Sr", "codopant": "Ho", "share": 25}, "added_cations_1e14_per_cm2": {"Ho": 1.81, "Sr": 5.44}, "method": "Learned potentials made this structure. NEP89 quenched the two films, and PET-MAD relaxed them, and then, with every mass set to 25 u, melted the middle of the stack at 5000 K, held it at 3200 K for 4.5 ps, cooled it to 1400 K in 9 ps and then to 100 K, and relaxed it. r²SCAN in our DFT code at 500 eV (PAW, Γ point, dipole correction) then relaxed it for up to 12 steps, towards 0.12 eV/Å. Atoms tagged 0 stayed where the potentials put them, and those tagged 2 moved as one body. The undoped stacks' and crystalline oxides' values were calculated beforehand in our DFT code, with the same PAW files. A threshold shift is the vacuum step of a blank, which is the same stack with a layer of HfO₂, less this stack's. The learned potential is poor for open 4f shells, so it melted Y in place of Ho, and only the DFT relaxation tells the two apart. There Ho is trivalent, with its 4f electrons held in the core, so their levels are left out of the gap.", "check_against_measurements": "This method missed its check: for six elements, differences between mean shifts were 0.32 V off, where 0.25 was allowed and predicting no change gives 0.44. That supports a large change's direction, and not its size. The other quantities are unchecked. No measured shift was compared for Ho. Measured with Sr alone, in other stacks: the most negative of five caps of unknown dose (Kirsch et al., Applied Physics Letters, 2008), whose shifts were 0.25 to 0.6 V in size (Sivasubramani et al., VLSI Symposium 2007).", "limits": "There is no silicon channel, gate metal or fixed charge, and the layer was put at the interface by hand. The potentials have no explicit long-range electrostatics. PET-MAD's energies favour large dipoles more than r²SCAN's do, so it probably exaggerates differences between layers. The slab's free faces can set its gap. The melt's height is fixed by an assumed volume for each oxide, which the added thickness mostly repeats.", "note": "This is one small glass. Its step scatters from glass to glass by 0.6 to 1.2 V, depending on the layer, so only the mean of many is a prediction. A state's shares are as our DFT code divides it among the atoms, and another division would give other shares.", "caution": "Some of these results are doubtful; see the notes after them.", "zero_of_the_shifts": "The blank only adds HfO₂ to HfO₂, which should shift nothing, yet its vacuum step lies 0.26 ± 0.05 V from that of the stack with no layer, for an unknown cause. So the zero of these shifts is unsure by about that much, and those from the blank were mostly more negative than the measured ones.", "threshold_shift_of_all_cells_V": {"mean": -0.954, "standard_error": 0.081, "cells": 128, "mean_from_the_stack_with_no_layer": -0.689}, "r2SCAN": {"vacuum_step_hafnia_less_silica_eV": -0.547, "slab_gap_eV": 4.196, "highest_filled_state_shares": {"O": 0.94, "Si": 0.0, "Hf": 0.02, "Sr": 0.02, "Ho": 0.02}, "lowest_empty_state_shares": {"O": 0.39, "Si": 0.0, "Hf": 0.61, "Sr": 0.0, "Ho": 0.0}, "threshold_shift_V": -0.823, "largest_force_left_eV_per_angstrom": 0.163, "dopants": {"Ho": {"effective_coordination_number": 5.51, "oxygen_bond_angstrom": 2.246, "share_of_its_oxygens_on_Si": 0.4, "share_of_its_oxygens_on_Hf": 0.6}, "Sr": {"effective_coordination_number": 5.28, "oxygen_bond_angstrom": 2.521, "share_of_its_oxygens_on_Si": 0.6, "share_of_its_oxygens_on_Hf": 0.4}}, "Si_O_Si_bridges": 43, "oxygens_on_one_Si": 11, "O_O_bonds": 0}, "structure_from_the_learned_potentials": {"cell_angstrom": [10.5, 10.5, 29.0], "elements": "O O Si O O O O Si Si O O Si O O O Si O O Si Si Si O O Si O O O Si O O Si Si O O O O O Si Si O O O Si Si O O Si O O Si O O O O O O O O O Si O Si Si O O O O Si Si O O Si Hf O O O Hf Hf O O O Hf O Hf O Hf Hf O O Hf Hf O O O O Hf O O O O Hf Hf O Hf Hf O O O O O O O O O Hf Hf Hf Hf O O O O O Hf O O Hf O O O O Hf O O O Hf Hf O O O Hf O O O Sr Sr O Ho O Sr O O O O Ho Sr Sr O O O Sr", "tags": "10001011101011000110110111110011001110110101000100010101111001010000100011221212111121222222212221121212211211221112122212211111111212221122122111111111111111111", "positions_angstrom": [[9.683, 2.079, 11.072], [0.514, 7.755, 8.029], [7.578, 5.099, 6.067], [5.448, 2.96, 7.422], [1.234, 2.109, 12.933], [6.96, 9.418, 5.85], [9.944, 9.988, 11.126], [9.057, 5.269, 13.124], [2.571, 0.575, 9.397], [1.35, 4.02, 5.483], [4.276, 9.014, 12.379], [0.034, 3.964, 6.467], [1.163, 1.238, 9.719], [5.538, 0.674, 10.931], [3.249, 5.728, 5.713], [6.077, 6.374, 8.321], [7.47, 6.648, 5.494], [10.045, 6.14, 9.954], [10.125, 0.829, 10.159], [3.808, 7.034, 6.477], [0.145, 2.933, 12.092], [9.583, 3.696, 13.098], [5.039, 7.69, 5.648], [8.404, 9.506, 11.627], [3.53, 4.458, 13.562], [8.035, 7.888, 11.527], [7.715, 9.991, 10.238], [7.074, 6.616, 11.401], [6.71, 7.757, 7.754], [0.316, 5.029, 7.659], [6.306, 10.347, 9.664], [4.468, 9.918, 11.089], [4.504, 6.445, 7.851], [2.979, 3.756, 7.554], [2.102, 6.202, 12.159], [3.037, 0.121, 10.902], [8.892, 5.639, 14.66], [4.164, 3.02, 8.378], [0.723, 5.762, 11.165], [1.523, 5.715, 14.906], [4.05, 3.232, 5.23], [1.835, 6.096, 9.681], [5.555, 2.891, 5.815], [2.577, 5.758, 13.702], [9.461, 0.794, 8.661], [3.743, 1.508, 8.787], [9.966, 0.881, 7.132], [5.136, 9.141, 9.8], [0.534, 10.145, 6.819], [2.902, 4.169, 5.963], [2.411, 9.718, 8.559], [6.383, 6.292, 9.911], [6.595, 4.036, 5.303], [7.739, 5.348, 12.121], [0.008, 2.388, 6.855], [8.471, 9.518, 16.132], [7.824, 10.108, 12.971], [3.669, 7.03, 14.04], [5.615, 6.806, 12.172], [0.559, 6.25, 8.67], [9.084, 4.483, 5.902], [8.765, 0.623, 16.358], [1.488, 8.949, 7.473], [4.41, 3.708, 9.801], [8.576, 0.774, 6.322], [6.12, 1.372, 5.64], [6.996, 5.216, 7.603], [7.029, 0.372, 6.576], [4.888, 7.769, 13.244], [2.605, 8.134, 6.587], [6.599, 0.377, 8.201], [6.583, 7.89, 6.13], [1.82, 2.13, 18.204], [0.434, 9.028, 19.793], [6.58, 5.617, 23.761], [1.661, 0.369, 21.955], [4.423, 3.818, 19.605], [2.772, 9.116, 22.237], [10.015, 1.226, 15.626], [9.438, 3.867, 21.757], [6.199, 0.168, 18.838], [1.706, 5.595, 18.514], [5.696, 5.947, 16.619], [9.613, 3.9, 19.592], [4.138, 2.119, 23.726], [1.943, 9.153, 18.184], [0.186, 0.365, 23.343], [4.191, 0.37, 21.761], [9.387, 2.118, 23.717], [2.775, 2.118, 22.246], [8.022, 5.616, 22.234], [9.385, 5.621, 23.713], [6.582, 9.112, 23.762], [3.037, 2.138, 20.062], [1.329, 2.117, 23.77], [5.437, 0.363, 23.346], [4.189, 3.866, 21.762], [8.328, 7.219, 17.879], [3.057, 3.985, 18.13], [6.908, 3.864, 21.955], [4.373, 7.204, 19.709], [5.435, 7.364, 23.34], [0.295, 2.156, 19.713], [5.436, 3.865, 23.347], [8.024, 2.116, 22.239], [5.774, 9.447, 16.589], [3.017, 5.595, 20.144], [1.658, 3.867, 21.956], [0.749, 0.302, 18.041], [5.892, 7.799, 18.639], [9.436, 7.365, 21.75], [6.908, 0.365, 21.952], [5.566, 5.503, 19.697], [8.289, 5.66, 20.06], [7.033, 2.102, 18.481], [0.183, 3.866, 23.345], [7.236, 9.139, 17.916], [2.772, 5.618, 22.24], [1.328, 5.619, 23.764], [9.44, 0.37, 21.755], [8.219, 3.9, 18.088], [4.186, 7.364, 21.756], [6.581, 2.113, 23.766], [4.414, 0.502, 19.687], [8.279, 2.17, 20.104], [0.496, 4.016, 17.958], [9.896, 0.298, 19.659], [5.577, 2.201, 19.986], [2.083, 2.389, 16.264], [3.371, 9.099, 19.984], [2.291, 8.958, 16.26], [0.183, 7.366, 23.337], [0.585, 7.267, 17.953], [1.655, 7.367, 21.945], [4.138, 9.114, 23.712], [8.022, 9.115, 22.232], [6.889, 5.584, 18.134], [3.178, 7.166, 18.095], [6.906, 7.366, 21.944], [1.33, 9.113, 23.762], [9.616, 7.348, 19.556], [9.387, 9.117, 23.707], [4.136, 5.619, 23.717], [3.235, 0.463, 18.107], [3.931, 5.809, 10.561], [3.657, 2.466, 12.228], [8.352, 9.105, 19.924], [4.506, 7.752, 16.26], [4.559, 1.289, 14.233], [1.891, 0.534, 14.878], [7.333, 1.455, 16.208], [0.318, 5.624, 19.946], [10.205, 6.175, 12.43], [5.79, 8.348, 14.38], [6.29, 0.032, 14.658], [10.04, 7.45, 15.692], [4.277, 3.471, 15.812], [5.714, 3.563, 17.924], [0.886, 4.108, 11.222], [8.652, 0.585, 18.05], [0.029, 3.643, 15.472]]}, "structure_after_r2SCAN": {"cell_angstrom": [10.5, 10.5, 29.0], "elements": "O O Si O O O O Si Si O O Si O O O Si O O Si Si Si O O Si O O O Si O O Si Si O O O O O Si Si O O O Si Si O O Si O O Si O O O O O O O O O Si O Si Si O O O O Si Si O O Si Hf O O O Hf Hf O O O Hf O Hf O Hf Hf O O Hf Hf O O O O Hf O O O O Hf Hf O Hf Hf O O O O O O O O O Hf Hf Hf Hf O O O O O Hf O O Hf O O O O Hf O O O Hf Hf O O O Hf O O O Sr Sr O Ho O Sr O O O O Ho Sr Sr O O O Sr", "tags": "10001011101011000110110111110011001110110101000100010101111001010000100011221212111121222222212221121212211211221112122212211111111212221122122111111111111111111", "positions_angstrom": [[9.757, 2.019, 11.078], [0.514, 7.755, 8.029], [7.578, 5.099, 6.067], [5.448, 2.96, 7.422], [1.493, 2.087, 12.683], [6.96, 9.418, 5.85], [9.975, 9.879, 10.903], [9.14, 5.14, 13.095], [2.576, 0.578, 9.379], [1.35, 4.02, 5.483], [4.058, 8.534, 11.89], [0.034, 3.964, 6.467], [1.183, 1.262, 9.652], [5.635, 0.32, 10.905], [3.249, 5.728, 5.713], [6.077, 6.374, 8.321], [7.47, 6.648, 5.494], [10.064, 6.165, 9.962], [10.174, 0.809, 10.12], [3.808, 7.034, 6.477], [0.304, 2.896, 12.002], [9.762, 3.611, 13.062], [5.039, 7.69, 5.648], [8.476, 9.339, 11.427], [3.659, 4.492, 13.25], [8.174, 7.725, 11.608], [7.696, 9.495, 10.002], [7.182, 6.482, 11.401], [6.71, 7.757, 7.754], [0.316, 5.029, 7.659], [6.323, 10.084, 9.543], [4.407, 9.707, 10.872], [4.504, 6.445, 7.851], [2.979, 3.756, 7.554], [2.115, 6.274, 12.116], [3.078, 0.11, 10.861], [8.955, 5.508, 14.628], [4.164, 3.02, 8.378], [0.762, 5.768, 11.145], [1.685, 5.648, 14.809], [4.05, 3.232, 5.23], [1.86, 6.106, 9.639], [5.555, 2.891, 5.815], [2.702, 5.744, 13.586], [9.461, 0.794, 8.661], [3.743, 1.508, 8.787], [9.966, 0.881, 7.132], [5.012, 9.043, 9.49], [0.534, 10.145, 6.819], [2.902, 4.169, 5.963], [2.411, 9.718, 8.559], [6.422, 6.279, 9.909], [6.595, 4.036, 5.303], [7.848, 5.168, 12.048], [0.008, 2.388, 6.855], [9.026, 9.517, 15.814], [7.961, 10.14, 12.678], [3.816, 6.962, 13.993], [5.781, 6.657, 12.241], [0.559, 6.25, 8.67], [9.084, 4.483, 5.902], [9.246, 0.632, 15.954], [1.488, 8.949, 7.473], [4.451, 3.726, 9.778], [8.576, 0.774, 6.322], [6.12, 1.372, 5.64], [6.996, 5.216, 7.603], [7.029, 0.372, 6.576], [4.882, 7.728, 13.047], [2.605, 8.134, 6.587], [6.599, 0.377, 8.201], [6.583, 7.89, 6.13], [2.347, 2.233, 17.888], [0.941, 9.128, 19.45], [7.136, 5.722, 23.375], [2.217, 0.474, 21.569], [4.967, 3.933, 19.215], [3.328, 9.22, 21.851], [10.487, 1.218, 15.206], [9.994, 3.972, 21.37], [6.727, 0.263, 18.446], [2.222, 5.703, 18.142], [6.16, 6.079, 16.21], [10.131, 4.003, 19.228], [4.694, 2.224, 23.339], [2.451, 9.239, 17.872], [0.742, 0.47, 22.956], [4.747, 0.474, 21.375], [9.943, 2.223, 23.33], [3.331, 2.223, 21.86], [8.578, 5.721, 21.847], [9.941, 5.726, 23.326], [7.138, 9.216, 23.375], [3.594, 2.262, 19.697], [1.885, 2.222, 23.383], [5.993, 0.468, 22.96], [4.745, 3.97, 21.376], [8.813, 7.273, 17.51], [3.594, 4.101, 17.747], [7.464, 3.969, 21.568], [4.898, 7.292, 19.334], [5.991, 7.468, 22.953], [0.829, 2.241, 19.372], [5.992, 3.969, 22.961], [8.58, 2.22, 21.853], [6.37, 9.549, 16.173], [3.563, 5.683, 19.763], [2.214, 3.971, 21.57], [1.28, 0.397, 17.684], [6.324, 7.952, 18.19], [9.992, 7.47, 21.364], [7.464, 0.47, 21.566], [6.11, 5.619, 19.251], [8.831, 5.728, 19.674], [7.567, 2.186, 18.076], [0.739, 3.971, 22.958], [7.764, 9.214, 17.552], [3.328, 5.723, 21.853], [1.884, 5.724, 23.377], [9.996, 0.475, 21.368], [8.79, 3.963, 17.648], [4.742, 7.469, 21.369], [7.137, 2.218, 23.379], [4.956, 0.616, 19.302], [8.815, 2.265, 19.702], [1.025, 4.104, 17.67], [10.413, 0.403, 19.272], [6.125, 2.314, 19.57], [2.488, 2.515, 15.954], [3.888, 9.208, 19.596], [2.927, 9.08, 15.983], [0.739, 7.471, 22.95], [1.08, 7.389, 17.587], [2.211, 7.472, 21.558], [4.694, 9.219, 23.326], [8.578, 9.22, 21.845], [7.389, 5.625, 17.65], [3.666, 7.256, 17.754], [7.462, 7.47, 21.558], [1.886, 9.218, 23.375], [10.134, 7.435, 19.184], [9.943, 9.222, 23.321], [4.693, 5.724, 23.331], [3.781, 0.612, 17.735], [3.949, 5.834, 10.579], [3.891, 2.457, 11.998], [8.866, 9.198, 19.533], [4.987, 7.938, 16.016], [4.873, 1.459, 13.98], [2.344, 0.606, 14.661], [7.834, 1.492, 15.793], [0.859, 5.747, 19.586], [10.257, 6.116, 12.442], [5.657, 8.727, 13.957], [6.584, 0.218, 14.322], [10.322, 7.376, 15.379], [4.687, 3.611, 15.461], [6.262, 3.673, 17.504], [0.931, 4.123, 11.114], [9.175, 0.688, 17.646], [0.254, 3.625, 15.389]]}, "notes_on_the_results": {"known_limit": "Where our DFT code holds a lanthanide's 4f shell in the core, it uses pslibrary's PAW files with an added f projector. That projector was set by agreement with VASP, so a repeat in VASP isn't wholly independent. "}, "run_times": ["melt and quench of 2 cells with the learned potential PET-MAD, 64 runs (161 atoms): 2,515 to 6,656 s each on 4 vCPUs (AMD EPYC, Intel Xeon).", "r²SCAN relaxation in our DFT code, 128 runs (161 atoms): 128 to 1,848 s each on 16 vCPUs (AMD EPYC, Intel Xeon).", "HSE06 single point in our DFT code, 4 runs (161 atoms): 502 to 836 s each on 16 vCPUs (AMD EPYC, Intel Xeon)."]}